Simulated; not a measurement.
{"material": "Sr₀.₅Ca₀.₅Sn₀.₅Ge₀.₅O₃/LaAlO₃ on LaAlO₃(001)", "family": "junctions of perovskite oxides", "design": {"substrate": "LaAlO3", "face": "001", "first": "Sr0.5Ca0.5Sn0.5Ge0.5O3", "second": "LaAlO3"}, "junction": "Sr₀.₅Ca₀.₅Sn₀.₅Ge₀.₅O₃/LaAlO₃ on LaAlO₃(001)", "structure": "perovskite", "substrate": "LaAlO₃", "face": "(001)", "method": {"program": "dft", "version": "0.2.0 for most permittivities and relaxations of superlattices", "settings": "PAW at 520 eV. Each layer is relaxed in r²SCAN as a strained bulk crystal. Its band edges are those of a dielectric-dependent hybrid, which is PBE0 with its share of exact exchange set once to the inverse of the layer's electronic permittivity in r²SCAN. r²SCAN adds the shifts from a finer k-mesh and from spin–orbit coupling. The potentials at the atoms of an r²SCAN superlattice line up the two layers, whose middles are held while the interfaces relax, and the barriers are the mean of its two interfaces'."}, "check_against_measurements": {"summary": "The barrier for holes was compared with five measured junctions (Schafranek et al., 2011; Treske et al., 2015; Baniecki et al., 2017; Kim et al., 2019; Hoffmann et al., 2026), which are too few for a verdict. Two of the five are photoemission values that their authors think 0.3 and 0.4 eV too small, and two more junctions were left out since laboratories disagree. Its mean error was 0.58 eV in a value, more than the measured values' mean size of 0.34 eV, and 0.43 eV in a change between two junctions, which beats predicting no change (0.73 eV) only through one of the five. Two barriers calculated as 1.1 eV were measured as 0.16 and 0.30 eV, and one calculated as −0.54 eV as 0.15 eV. HSE06, which hadn't been chosen beforehand, did better on the same five, with 0.37 eV in a value and 0.16 eV in a change. The barrier for electrons did worse than predicting no change, with a mean error of 1.2 eV on six junctions, whose values were derived from valence offsets and gaps, or from tunnelling fits that their authors call underestimates (Kim et al., 2017 and 2019; Cho et al., 2021). Alloys and the gaps are unchecked.", "properties": {"barrier for holes": {"bar": "missed, with too few cases, an error in a change of 0.43 eV, against a bar of 0.35 and 0.73 for predicting no change, and an error in a value of 0.58 eV, against a bar of 0.17", "least_change_taken_as_resolved": "0.75 eV"}}, "failed": {"barrier for electrons": "an error in a change of 0.83 eV, against a bar of 0.13 and 0.27 for predicting no change"}}, "warnings": "An alloy is one small ordered cell, the interfaces are undoped, and the atoms don't vibrate. Whether a layer could be grown, or would relax its strain, separate or take another structure, is untested. Each bulk layer keeps a centre of inversion, so a ferroelectric is calculated unpolarised. The superlattice's free planes can polarise. In five junctions with a titanate, barring their moves in the plane changed the r²SCAN line-up by up to 0.05 eV. Relaxed in the DFT code's r²SCAN, eleven alloys' lattice constants lay from 0.1% below to 0.8% above the interpolated ones, so an alloy's strains can be out by that much. Two B cations in equal amounts are in rock-salt order, whose gap may be far from a random alloy's. The layers share an AO plane at one interface and a BO₂ plane at the other, and the barriers are the mean of the two. Those planes leave no charge even where the cations' valences differ, so any electron gas is left out.", "definitions": "The barrier for electrons is the second layer's conduction edge less the first's, and that for holes is the first's valence edge less the second's. Of the four methods, the last is the result, and the only one that the check against measurements speaks of. The substrate only sets the lattice in the plane. Strain is positive under tension, against a lattice that in an alloy is interpolated linearly between calculated ones.", "barriers_from_the_first_layer_into_the_second_eV": {"r²SCAN": {"electrons": 1.542, "holes": -0.146}, "HSE06": {"electrons": 1.502, "holes": -0.205}, "dielectric-dependent hybrid": {"electrons": 1.46, "holes": -0.357}, "that hybrid with spin–orbit coupling": {"electrons": 1.46, "holes": -0.36}}, "calculated_alignment": "staggered (type II)", "layers": [{"material": "Sr₀.₅Ca₀.₅Sn₀.₅Ge₀.₅O₃", "is_an_ordered_model_of_an_alloy": true, "strains_along_the_cell_vectors_in_the_plane_percent": [-2.33, -2.33], "principal_strains_in_the_plane_percent": [-2.33, -2.33], "strain_along_the_growth_percent": 2.8, "mean_bonds_A": {"Sn–O": 2.04, "Ge–O": 1.894}, "mean_B_O_B_angles_degrees": {"in the plane": 155.5, "across the plane": 163.1}, "electronic_permittivity_r2scan": 3.99, "share_of_exact_exchange": 0.251, "orbitals_of_the_edges_r2scan": {"valence": {"O 2p": 0.998}, "conduction": {"O 2s": 0.235, "O 2p": 0.212, "Sn 5s": 0.284, "Ge 4s": 0.215, "Sr 5s": 0.024, "Ca 4s": 0.024}}, "gap_eV": {"r²SCAN": 2.842, "HSE06": 3.839, "dielectric-dependent hybrid": 4.576, "that hybrid with spin–orbit coupling": 4.58}, "structure_before_relaxing_A": {"symbols": ["O", "O", "O", "O", "O", "O", "O", "O", "O", "O", "O", "O", "Sn", "Ge", "Ge", "Sn", "Sr", "Ca", "Sr", "Ca"], "cell": [[5.363, 0.0, 0.0], [0.0, 5.363, 0.0], [0.0, 0.0, 7.876687]], "positions": [[1.206675, 1.474825, -0.196903], [3.888175, 1.206675, 0.196903], [1.474825, 4.156325, -0.196903], [4.156325, 3.888175, 0.196903], [0.268169, 0.0, 1.969172], [2.413331, 2.6815, 1.969172], [1.206675, 1.474825, 4.135247], [3.888175, 1.206675, 3.74144], [1.474825, 4.156325, 4.135247], [4.156325, 3.888175, 3.74144], [-0.268169, 0.0, 5.907515], [2.949669, 2.6815, 5.907515], [0.0, 0.0, 0.0], [2.6815, 2.6815, 0.0], [0.0, 0.0, 3.938343], [2.6815, 2.6815, 3.938343], [2.6815, 0.0, 1.969172], [0.0, 2.6815, 1.969172], [2.6815, 0.0, 5.907515], [0.0, 2.6815, 5.907515]]}, "structure_after_relaxing_A": {"symbols": ["O", "O", "O", "O", "O", "O", "O", "O", "O", "O", "O", "O", "Sn", "Ge", "Ge", "Sn", "Sr", "Ca", "Sr", "Ca"], "cell": [[5.363, 0.0, 0.0], [0.0, 5.363, 0.0], [-0.021876, -0.007374, 7.983368]], "positions": [[1.116176, 1.646383, 7.67859], [3.721516, 1.156693, 0.063348], [1.619608, 4.198933, 7.92002], [4.224948, 3.709243, 0.304778], [0.181925, 0.214621, 2.060852], [2.392816, 2.562736, 1.931023], [1.012483, 1.543889, 4.290997], [3.827024, 1.037561, 3.94079], [1.5141, 4.318065, 4.042578], [4.328641, 3.811737, 3.692371], [5.159199, -0.221995, 5.922516], [2.948309, 2.79289, 6.052345], [-0.0, 0.0, 0.0], [2.6815, 2.6815, -0.0], [-0.010938, -0.003687, 3.991684], [2.670562, 2.677813, 3.991684], [2.741074, -0.102639, 1.994718], [0.038234, 2.574081, 2.000038], [2.60005, 0.095265, 5.98865], [-0.06011, 2.781545, 5.98333]]}}, {"material": "LaAlO₃", "is_an_ordered_model_of_an_alloy": false, "strains_along_the_cell_vectors_in_the_plane_percent": [0.0, 0.0], "principal_strains_in_the_plane_percent": [-0.0, -0.0], "strain_along_the_growth_percent": -0.12, "mean_bonds_A": {"Al–O": 1.902}, "mean_B_O_B_angles_degrees": {"in the plane": 171.7, "across the plane": 168.6}, "electronic_permittivity_r2scan": 4.4, "share_of_exact_exchange": 0.227, "orbitals_of_the_edges_r2scan": {"valence": {"O 2p": 0.941, "La 5d": 0.051}, "conduction": {"O 2s": 0.064, "O 2p": 0.017, "La 5d": 0.891, "La 4f": 0.027}}, "gap_eV": {"r²SCAN": 4.238, "HSE06": 5.136, "dielectric-dependent hybrid": 5.679, "that hybrid with spin–orbit coupling": 5.68}, "structure_before_relaxing_A": {"symbols": ["O", "O", "O", "O", "O", "O", "O", "O", "O", "O", "O", "O", "Al", "Al", "Al", "Al", "La", "La", "La", "La"], "cell": [[5.363, 0.0, 0.0], [0.0, 5.363, 0.0], [0.0, 0.0, 7.584]], "positions": [[1.206675, 1.474825, -0.189611], [3.888175, 1.206675, 0.189611], [1.474825, 4.156325, -0.189611], [4.156325, 3.888175, 0.189611], [0.268135, 0.0, 1.896], [2.413365, 2.6815, 1.896], [1.206675, 1.474825, 3.981611], [3.888175, 1.206675, 3.602389], [1.474825, 4.156325, 3.981611], [4.156325, 3.888175, 3.602389], [-0.268135, 0.0, 5.688], [2.949635, 2.6815, 5.688], [0.0, 0.0, 0.0], [2.6815, 2.6815, 0.0], [0.0, 0.0, 3.792], [2.6815, 2.6815, 3.792], [2.6815, 0.0, 1.896], [0.0, 2.6815, 1.896], [2.6815, 0.0, 5.688], [0.0, 2.6815, 5.688]]}, "structure_after_relaxing_A": {"symbols": ["O", "O", "O", "O", "O", "O", "O", "O", "O", "O", "O", "O", "Al", "Al", "Al", "Al", "La", "La", "La", "La"], "cell": [[5.363, 0.0, 0.0], [0.0, 5.363, 0.0], [0.0, 0.0, 7.57505]], "positions": [[1.338779, 1.342792, 7.438268], [4.020279, 1.338708, 0.136782], [1.342721, 4.024292, 7.438268], [4.024221, 4.020208, 0.136782], [0.189403, 0.000193, 1.893763], [2.492097, 2.681693, 1.893763], [1.338779, 1.342792, 3.924307], [4.020279, 1.338708, 3.650743], [1.342721, 4.024292, 3.924307], [4.024221, 4.020208, 3.650743], [5.173597, -0.000193, 5.681288], [2.870903, 2.681307, 5.681288], [0.0, -0.0, 0.0], [2.6815, 2.6815, 0.0], [0.0, -0.0, 3.787525], [2.6815, 2.6815, 3.787525], [2.685952, -0.001027, 1.893763], [-0.004452, 2.680473, 1.893763], [2.677048, 0.001027, 5.681288], [0.004452, 2.682527, 5.681288]]}}], "superlattice": {"thicknesses_A": {"LaAlO₃": 20.8, "Sr₀.₅Ca₀.₅Sn₀.₅Ge₀.₅O₃": 25.9}, "atoms_held": [1, 3, 6, 8, 11, 14, 17, 20, 23, 26, 29, 31, 34, 36, 39, 42, 45, 48, 51, 53, 56, 59, 63, 66, 70, 73, 76, 79, 82, 85, 89, 92, 95, 98, 102, 105, 108, 111, 115, 118], "structure_before_relaxing_A": {"symbols": ["O", "O", "O", "O", "O", "O", "O", "O", "O", "O", "O", "O", "O", "O", "O", "O", "O", "O", "O", "O", "O", "O", "O", "O", "O", "O", "O", "O", "O", "O", "O", "O", "O", "Al", "Al", "Al", "Al", "Al", "Al", "Al", "Al", "Al", "Al", "Al", "La", "La", "La", "La", "La", "La", "La", "La", "La", "La", "La", "O", "O", "O", "O", "O", "O", "O", "O", "O", "O", "O", "O", "O", "O", "O", "O", "O", "O", "O", "O", "O", "O", "O", "O", "O", "O", "O", "O", "O", "O", "O", "O", "O", "O", "O", "O", "O", "O", "O", "Sn", "Sn", "Sn", "Ge", "Ge", "Ge", "Ge", "Ge", "Ge", "Ge", "Sn", "Sn", "Sn", "Sr", "Sr", "Sr", "Ca", "Ca", "Ca", "Sr", "Sr", "Sr", "Sr", "Ca", "Ca", "Ca"], "cell": [[5.363, 0.0, 0.0], [0.0, 5.363, 0.0], [-0.071097, -0.023966, 46.777334]], "positions": [[1.267682, 1.318827, 46.640551], [1.338779, 1.342792, 7.438268], [1.338779, 1.342792, 15.013318], [4.020279, 1.338708, 7.711832], [4.020279, 1.338708, 15.286882], [1.271624, 4.000326, 46.640551], [1.342721, 4.024292, 7.438268], [1.342721, 4.024292, 15.013318], [4.024221, 4.020208, 7.711832], [4.024221, 4.020208, 15.286882], [0.189403, 0.000193, 1.893763], [0.189403, 0.000193, 9.468813], [0.189403, 0.000193, 17.043863], [2.492097, 2.681693, 1.893763], [2.492097, 2.681693, 9.468813], [2.492097, 2.681693, 17.043863], [1.338779, 1.342792, 3.924307], [1.338779, 1.342792, 11.499357], [1.338779, 1.342792, 19.074407], [4.020279, 1.338708, 3.650743], [4.020279, 1.338708, 11.225793], [4.020279, 1.338708, 18.800843], [1.342721, 4.024292, 3.924307], [1.342721, 4.024292, 11.499357], [1.342721, 4.024292, 19.074407], [4.024221, 4.020208, 3.650743], [4.024221, 4.020208, 11.225793], [4.024221, 4.020208, 18.800843], [5.173597, -0.000193, 5.681288], [5.173597, -0.000193, 13.256338], [2.870903, 2.681307, 5.681288], [2.870903, 2.681307, 13.256338], [2.870903, 2.681307, 20.831388], [0.0, 0.0, -0.0], [0.0, 0.0, 7.57505], [0.0, 0.0, 15.1501], [2.6815, 2.6815, 7.57505], [2.6815, 2.6815, 15.1501], [0.0, 0.0, 3.787525], [0.0, 0.0, 11.362575], [0.0, 0.0, 18.937625], [2.6815, 2.6815, 3.787525], [2.6815, 2.6815, 11.362575], [2.6815, 2.6815, 18.937625], [2.685952, 5.361973, 1.893763], [2.685952, -0.001027, 9.468813], [2.685952, -0.001027, 17.043863], [5.358548, 2.680473, 1.893763], [-0.004452, 2.680473, 9.468813], [-0.004452, 2.680473, 17.043863], [2.677048, 0.001027, 5.681288], [2.677048, 0.001027, 13.256338], [0.004452, 2.682527, 5.681288], [0.004452, 2.682527, 13.256338], [0.004452, 2.682527, 20.831388], [1.132583, 1.651914, 22.522452], [1.110707, 1.64454, 30.50582], [1.088831, 1.637166, 38.489188], [3.716047, 1.15485, 22.890578], [3.694171, 1.147475, 30.873946], [3.672295, 1.140101, 38.857314], [3.721516, 1.156693, 0.063348], [1.636015, 4.204463, 22.763882], [1.614139, 4.19709, 30.74725], [1.592263, 4.189716, 38.730618], [4.219479, 3.707399, 23.132008], [4.197603, 3.700025, 31.115376], [4.175727, 3.692651, 39.098744], [4.224948, 3.709243, 0.304778], [0.176456, 0.212778, 24.888082], [0.15458, 0.205404, 32.87145], [0.132704, 0.19803, 40.854817], [2.387347, 2.560892, 24.758253], [2.365471, 2.553518, 32.74162], [2.343595, 2.546144, 40.724989], [1.007014, 1.542046, 27.118227], [0.985138, 1.534672, 35.101595], [0.963262, 1.527298, 43.084962], [3.821555, 1.035717, 26.76802], [3.799679, 1.028343, 34.751388], [3.777803, 1.020969, 42.734756], [1.508631, 4.316221, 26.869808], [1.486755, 4.308848, 34.853176], [1.464879, 4.301473, 42.836544], [4.323172, 3.809893, 26.519601], [4.301296, 3.80252, 34.502968], [4.27942, 3.795146, 42.486337], [5.175606, 5.146536, 20.766378], [5.15373, 5.139162, 28.749746], [5.131854, 5.131788, 36.733114], [5.109978, 5.124414, 44.716482], [2.94284, 2.791046, 28.879575], [2.920964, 2.783672, 36.862943], [2.899088, 2.776298, 44.84631], [-0.005469, -0.001843, 22.82723], [-0.027345, -0.009217, 30.810598], [-0.049221, -0.016591, 38.793966], [2.676031, 2.679656, 22.82723], [2.654155, 2.672282, 30.810598], [2.632279, 2.664908, 38.793966], [2.6815, 2.6815, 0.0], [-0.016407, -0.00553, 26.818914], [-0.038283, -0.012904, 34.802282], [-0.060159, -0.020278, 42.78565], [2.665093, 2.67597, 26.818914], [2.643217, 2.668596, 34.802282], [2.621341, 2.661222, 42.78565], [2.735605, 5.258518, 24.821948], [2.713729, 5.251144, 32.805316], [2.691853, 5.24377, 40.788684], [0.032765, 2.572237, 24.827268], [0.010889, 2.564864, 32.810636], [-0.010987, 2.557489, 40.794004], [2.616457, 0.100796, 20.832512], [2.594581, 0.093422, 28.81588], [2.572705, 0.086048, 36.799248], [2.550829, 0.078674, 44.782616], [5.297421, 2.779702, 28.81056], [5.275545, 2.772328, 36.793928], [5.253669, 2.764953, 44.777296]]}, "structure_after_relaxing_A": {"symbols": ["O", "O", "O", "O", "O", "O", "O", "O", "O", "O", "O", "O", "O", "O", "O", "O", "O", "O", "O", "O", "O", "O", "O", "O", "O", "O", "O", "O", "O", "O", "O", "O", "O", "Al", "Al", "Al", "Al", "Al", "Al", "Al", "Al", "Al", "Al", "Al", "La", "La", "La", "La", "La", "La", "La", "La", "La", "La", "La", "O", "O", "O", "O", "O", "O", "O", "O", "O", "O", "O", "O", "O", "O", "O", "O", "O", "O", "O", "O", "O", "O", "O", "O", "O", "O", "O", "O", "O", "O", "O", "O", "O", "O", "O", "O", "O", "O", "O", "Sn", "Sn", "Sn", "Ge", "Ge", "Ge", "Ge", "Ge", "Ge", "Ge", "Sn", "Sn", "Sn", "Sr", "Sr", "Sr", "Ca", "Ca", "Ca", "Sr", "Sr", "Sr", "Sr", "Ca", "Ca", "Ca"], "cell": [[5.363, 0.0, 0.0], [0.0, 5.363, 0.0], [-0.071097, -0.023966, 46.777334]], "positions": [[1.204428, 1.407671, 46.576764], [1.338779, 1.342792, 7.438268], [1.32653, 1.352958, 15.000328], [4.020279, 1.338708, 7.711832], [4.006737, 1.328115, 15.258959], [1.301455, 4.029217, 46.702399], [1.342721, 4.024292, 7.438268], [1.349126, 4.034566, 15.02505], [4.024221, 4.020208, 7.711832], [4.028884, 4.014855, 15.276886], [0.170579, 0.058048, 1.847793], [0.189403, 0.000193, 9.468813], [0.162048, 0.02933, 17.029735], [2.500488, 2.633215, 1.853736], [2.492097, 2.681693, 9.468813], [2.515436, 2.652574, 17.026964], [1.358822, 1.329749, 3.917336], [1.338779, 1.342792, 11.499357], [1.334236, 1.348522, 19.042816], [4.034122, 1.363255, 3.659211], [4.020279, 1.338708, 11.225793], [4.049529, 1.384347, 18.845981], [1.325389, 4.007022, 3.870172], [1.342721, 4.024292, 11.499357], [1.295138, 3.981988, 18.991279], [3.99948, 4.041519, 3.614512], [4.024221, 4.020208, 11.225793], [3.995799, 4.039561, 18.775454], [5.17857, -0.013697, 5.666606], [5.173597, -0.000193, 13.256338], [2.865356, 2.700452, 5.674251], [2.870903, 2.681307, 13.256338], [2.864916, 2.73576, 20.909274], [-0.00261, 0.015357, -0.105031], [-0.0, -0.0, 7.57505], [-0.006858, 0.005093, 15.143009], [2.6815, 2.6815, 7.57505], [2.684122, 2.679501, 15.144529], [-0.005172, 0.008314, 3.757324], [-0.0, 0.0, 11.362575], [-0.000534, 0.001616, 18.911109], [2.685748, 2.680132, 3.787201], [2.6815, 2.6815, 11.362575], [2.667597, 2.691087, 18.91799], [2.675092, 5.365569, 1.87256], [2.685952, -0.001027, 9.468813], [2.681342, 0.00608, 17.044104], [5.356025, 2.680478, 1.853301], [-0.004452, 2.680473, 9.468813], [-0.001811, 2.685165, 17.026797], [2.676056, -0.00237, 5.675765], [2.677048, 0.001027, 13.256338], [0.006692, 2.682069, 5.672604], [0.004452, 2.682527, 13.256338], [-0.016164, 2.700667, 20.718571], [1.12044, 1.648701, 22.634303], [1.110707, 1.64454, 30.50582], [1.086167, 1.637357, 38.4967], [3.710727, 1.128944, 22.888886], [3.694171, 1.147475, 30.873946], [3.663379, 1.132289, 38.869721], [3.968399, 1.320983, 0.095519], [1.647578, 4.194756, 22.752531], [1.614139, 4.19709, 30.74725], [1.596728, 4.191383, 38.735485], [4.24346, 3.667567, 23.105214], [4.197603, 3.700025, 31.115376], [4.177972, 3.683033, 39.111056], [4.038564, 3.9938, 0.181784], [0.174599, 0.186826, 24.912831], [0.15458, 0.205404, 32.87145], [0.12496, 0.184322, 40.884523], [2.409202, 2.571823, 24.773947], [2.365471, 2.553518, 32.74162], [2.340881, 2.551503, 40.743369], [1.005946, 1.539337, 27.11815], [0.985138, 1.534672, 35.101595], [0.944645, 1.545889, 43.111855], [3.822425, 1.028513, 26.771278], [3.799679, 1.028343, 34.751388], [3.755756, 1.001858, 42.772835], [1.511603, 4.311338, 26.884546], [1.486755, 4.308848, 34.853176], [1.473716, 4.308748, 42.897714], [4.328008, 3.801773, 26.538691], [4.301296, 3.80252, 34.502968], [4.285969, 3.782211, 42.560096], [5.219933, 5.272398, 20.834444], [5.152755, 5.139521, 28.754306], [5.131854, 5.131788, 36.733114], [5.127793, 5.180206, 44.791386], [2.944854, 2.78743, 28.884353], [2.920964, 2.783672, 36.862943], [2.875058, 2.746184, 44.857733], [0.001209, -0.021752, 22.871429], [-0.027345, -0.009217, 30.810598], [-0.049801, -0.018708, 38.815401], [2.681033, 2.658691, 22.831716], [2.654155, 2.672282, 30.810598], [2.630651, 2.663331, 38.80188], [2.6709, 2.699065, -0.076978], [-0.016814, -0.014939, 26.839143], [-0.038283, -0.012904, 34.802282], [-0.063758, -0.019155, 42.873444], [2.66938, 2.671729, 26.831599], [2.643217, 2.668596, 34.802282], [2.614509, 2.65092, 42.796964], [2.733384, 5.25151, 24.830842], [2.713729, 5.251144, 32.805316], [2.689165, 5.236464, 40.816901], [0.043298, 2.554691, 24.858638], [0.010889, 2.564864, 32.810636], [-0.021332, 2.549969, 40.83376], [2.660593, 0.027439, 20.749211], [2.596371, 0.091745, 28.82493], [2.572705, 0.086048, 36.799248], [2.582148, 0.038582, 44.851886], [5.299427, 2.778612, 28.821197], [5.275545, 2.772328, 36.793928], [5.282697, 2.767749, 44.859276]]}}, "run_times": ["r²SCAN relaxation of a strained layer in the DFT code, 4 runs (20 atoms): 16 to 46 s each on 16 vCPUs (AMD EPYC).", "r²SCAN bands and permittivity of a strained layer in the DFT code, 2 runs (20 atoms): 68 to 144 s each on 16 vCPUs (AMD EPYC, Intel Xeon).", "r²SCAN, HSE06, dielectric-dependent hybrid and spin–orbit levels of a strained layer in the DFT code, 2 runs (20 atoms): 105 to 174 s each on 16 vCPUs (AMD EPYC, Intel Xeon).", "r²SCAN relaxation of the superlattice (120 atoms): 134 s on 16 vCPUs (AMD EPYC)."]}